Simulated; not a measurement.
{"formula": "AgScO2", "space_group": "P6_3/mmc", "property": "effective masses", "method": {"name": "r²SCAN without spin–orbit coupling or phonons, as the bare bands' conductivity masses, averaged over each edge's carriers at 300 K", "program": "The DFT code and BoltzTraP2 26.3.1", "known_error": "In our tests against HSE06 with spin–orbit coupling, r²SCAN's mean masses were 8% off for the electrons of 12 semiconductors and 13% off for the holes of nine, which were mostly too light."}, "notes": ["A carrier's mass is the harmonic mean over directions.", "The distance to the next band is the least at one k-point, among the states within 0.1 eV of the edge.", "The remaining notes are on the crystal's structure and ground state.", "r²SCAN puts Cu's and Ag's filled d levels too high, so such a compound's gap is typically 0.8 to 1.5 eV too narrow, and can close."], "structure": {"cell": {"a": 3.204, "c": 12.401}, "sites": [["Ag", "2c", "1/3", "2/3", 0.25], ["Sc", "2a", 0, 0, 0], ["O", "4f", "1/3", "2/3", 0.0826]], "relaxed_in": "r²SCAN", "starting_structure": "a calculated one from the Materials Project"}, "values": {"electron_mass_mₑ": 0.63, "electron_masses_by_direction_mₑ": {"in the ab plane": 1.3, "along c": 0.31}, "electron_density_of_states_mass_mₑ": 0.79, "effective_density_of_conduction_states_at_300_K_per_cm3": 1.8e+19, "conduction_bottom_at": "Γ", "distance_to_the_next_conduction_band_eV": 1.22, "hole_mass_mₑ": 2.0, "hole_masses_by_direction_mₑ": {"in the ab plane": 1.7, "along c": 3.5}, "hole_density_of_states_mass_mₑ": 7.0, "effective_density_of_valence_states_at_300_K_per_cm3": 4.7e+20, "valence_top_at": "M", "distance_to_the_next_valence_band_eV": 0.0}, "ground_state": {"method": "r²SCAN", "program": "dft", "energy_above_hull_meV_per_atom": 0, "magnetic_order": "none"}, "run_times": {"this_property": ["r²SCAN single point with band energies, 4 runs (8 atoms, 98 k-points): from 8 s (bands at 51 k-points) to 15 s (bands at 228 k-points) on 4 vCPUs (AMD EPYC), summing to 43 s.", "r²SCAN single point with band energies, 2 runs (8 atoms, 98 k-points, bands at 320 k-points): 6 to 8 s each on 16 vCPUs (AMD EPYC).", "BoltzTraP2, band interpolation and Boltzmann transport (8 atoms, 3 bands, 552 irreducible k-points): 66 s on 4 vCPUs (AMD EPYC).", "Together these used 11 vCPU-minutes."]}}